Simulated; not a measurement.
{"formula": "FeGa4", "space_group": "Im-3m", "property": "magnetic moments under pressure", "method": {"name": "r²SCAN, from cells of slightly less and more volume with the shape and atoms relaxed, at 0 K", "program": "dft", "known_error": "In our tests of r²SCAN on three strongly magnetic metals, the net moment's fall with pressure was within 12% of the measured one in two of them, but three times too small in YFe₂, and in 29 crystals whose d ln m/d ln V was 1 or more, another meta-GGA found no magnetic order in half, and typically differed by a factor of two in the rest."}, "notes": ["The remaining notes are on the crystal's structure and ground state.", "r²SCAN puts the magnetic metals Cr, Fe and Co too low in energy beside many of their compounds, so one that has been made can seem unstable, most of all where that element is among its competing phases.", "r²SCAN can give a metal moments that are too large, or that the real one lacks, and can choose the wrong order."], "structure": {"cell": {"a": 5.543}, "sites": [["Fe", "2a", 0, 0, 0], ["Ga", "8c", 0.25, 0.25, 0.25]], "relaxed_in": "r²SCAN", "starting_structure": "a calculated one from the Alexandria database"}, "values": {"log_moment_slope_with_log_volume": 1.22, "hydrostatic_bulk_modulus_GPa": 86.8}, "ground_state": {"method": "r²SCAN", "program": "dft", "energy_above_hull_meV_per_atom": 5, "magnetic_order": "ferromagnetic"}, "notes_on_the_results": {"notes": ["With 2% less and more volume (steps of 0.02 in ln V), and the shape and atoms relaxed, in the same magnetic order, the pressure changes by +1.82 and −1.65 GPa, which is a bulk modulus of 86.8 GPa.", "The integral of the spin density's size, which is 0.52 μB per atom, changes by −2.51% when squeezed and by +2.39% when stretched, so d ln m/d ln V is 1.22. The net moment changes by −0.011 and +0.006 μB per formula unit."]}, "run_times": {"this_property": ["r²SCAN relaxation in a fixed cell, 2 runs (5 atoms, 10×10×10 k-mesh, spin-polarised, 1 step): 12 to 13 s each on 4 vCPUs (AMD EPYC).", "r²SCAN relaxation in a fixed cell (5 atoms, 10×10×10 k-mesh, spin-polarised, 1 step): 7 s on 16 vCPUs (AMD EPYC).", "Together these used 3.5 vCPU-minutes."]}}